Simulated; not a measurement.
{"property": "XPS core-level shifts at a defect", "host": "4H-SiC", "formula": "SiC", "space_group": "P6_3mc", "defect": "F on a site of C next to a vacancy of Si", "symbol": "F_C–v_Si(-1)", "charge": -1, "series": ["Core-level shifts of F in 4H-SiC", "Core-level shifts of the host's atoms around a guest on a site of C next to a vacancy of Si in 4H-SiC"], "method": "Every value is calculated by DFT, and not measured, in the plane-wave PAW program VASP 6.6.1. The cell has 160 sites, on a lattice from r²SCAN in our DFT code, with one mean-value k-point, a cutoff of 410 eV and the PAW files C, F and Si_GW. The start is the lowest state of this charge in an earlier search of many sites, shapes and spins, in r²SCAN and HSE06. Its relaxation is in the meta-GGA r²SCAN, as a closed shell. That state's bonds, charges and core levels are used to choose at most three atoms, within 5.5 Å of the defect. On that structure, r²SCAN, the screened hybrid HSE06 and the GGA PBEsol give each one's binding energy as the difference of two total energies (ΔSCF), without and with a whole core hole. Its electron leaves the cell, the valence electrons relax, and the atoms and the other core electrons are held. The hole has no spin, and there is no spin–orbit coupling. Such an energy holds a constant of the PAW file, so only its shift is given, from a reference in the same supercell. Our own code aligns each cell with the perfect one by its far atoms' core levels, and takes out the potential of a charged defect's images, as Kumagai and Oba's point charges (Phys. Rev. B 89, 195205) in the crystal's calculated static permittivity. Bader charges are from critic2, with the smooth valence density summed in the whole density's basins, so they can differ from all-electron ones. The warm-ups start from neutral atoms' density, which in a charged cell draws a harmless warning from VASP's mixer (BRMIX).", "definitions": "A positive shift is to a higher binding energy. It's that between two peaks of one sample, with one Fermi level, in the limit of few defects. A defect that moves the Fermi level also moves all the peaks together, which isn't counted. A charged defect's own potential is counted, with no screening by free carriers or by a nearby defect of the other sign. The initial-state part is from the Kohn–Sham core level in the ground state, and the screening part is the rest, which is negative where the electrons screen the hole better than at the reference. The final state is the one that an SCF with a closed shell reached, and there are no satellites, widths or intensities. Few atoms lie beside a dilute defect, so a shift doesn't show that its peak could be seen. A small v is a vacancy.", "lab_check": "This method missed its lab check, whose mark was a mean miss of 25%. On 36 shifts of a host's atom with one or two known bonds changed, r²SCAN's mean miss was 0.63 eV, or 56% of the measured shifts' mean size (59% in HSE06 and 52% in PBEsol). Of the 34 that were measured at 0.3 eV or more, it gave 33 the right sign and 1 almost no shift, but it gave the smaller shift of Si–H in silicon the wrong sign. All are lines of O, C, Si, Ge or As, so no metal's line was checked, and none was measured at a lone defect in a bulk crystal. They are of the same bond at a surface, at an interface or in a film, where its strain, screening and charge differ. Our shift was too large in 13 of the 14 where our defect was charged (mostly O–H), and too small in 15 of the 22 where it was neutral. On 6 shifts between two forms of a guest, mostly in heavily doped or implanted samples, r²SCAN's mean miss was 2.55 eV (89%), with every sign right. Most of that miss is from two shifts in SiO₂ between forms of opposite charge, which it made about 2.5 times too large.", "known_error": "In our tests in r²SCAN, a cell about twice as large moved 35 shifts at 16 charged defects by a mean 0.02 eV (1.5% of their mean size) and at most 0.08, and 12 shifts at 6 neutral ones by a mean 0.04 eV (6%) and at most 0.15, at a deep defect in silicon. A cutoff of 600 eV with harder PAW files for the light elements moved 20 shifts by a mean 0.01 eV (0.7%). Like atoms' core levels in the perfect cells differ by up to 0.04 eV, and mostly by under 0.01, so a shift of under 0.1 eV means little. Searching 61 defects again, with three times the random moves, found a lower state at 7 of their 183 stable charges (4%).", "notes": ["In our tests on a few gas molecules, the frozen core of this PAW file for Si made Si 2p shifts about 10% larger than all-electron ΔSCF's in PySCF with bonds to F or Cl, and about 20% with bonds to O."], "lines": [{"line": "F 1s", "atom": "F1", "which": "the defect's own F", "neighbours_in_r²SCAN": "3 Si at 1.91 to 2.36 Å", "Bader_charge_in_r²SCAN_e": -0.93, "against": "the line of F_C(+1) in the same crystal", "note": "With the hole the lowest empty level lies only 0.12 eV in r²SCAN and 0.10 eV in PBEsol above the highest filled one, at this k-point, and the far atoms feel only part of the charge that they do of a hole in the perfect crystal (58% in PBEsol). So some charge may have fallen towards that hole, or another final state may lie close by, and this shift is less sure.", "shift_eV": {"r²SCAN": -0.43, "HSE06": -0.37, "PBEsol": -0.57}, "agreement_between_methods": "The three methods agree on the sign. They span 0.20 eV, or 44% of their mean size.", "parts_in_r²SCAN_eV": {"initial_state": -0.12, "screening": -0.31}, "alignment_and_images_included_in_r²SCAN_eV": -0.79, "reference_sites_in_r²SCAN": [{"neighbours": "2 Si at 1.79 to 1.80 Å", "Bader_charge_e": -0.99}]}, {"line": "Si 2p", "atom": "Si3", "which": "the Si whose bonds the defect changes most, or one of several such, which is on or near a site of its own, 1.9 Å from the nearest part of the defect", "neighbours_in_r²SCAN": "3 C at 1.83 to 1.84 Å and 1 F at 1.91 Å", "Bader_charge_in_r²SCAN_e": 2.77, "against": "the line of Si on the same kind of site in the perfect crystal", "note": "With the hole the lowest empty level lies only 0.12 eV in r²SCAN above the highest filled one, at this k-point. So some charge may have fallen towards that hole, or another final state may lie close by, and this shift is less sure.", "shift_eV": {"r²SCAN": 0.91, "HSE06": 1.07}, "shift_from_the_mean_line_of_all_its_sites_eV": {"r²SCAN": 0.89, "HSE06": 1.05}, "no_value": {"PBEsol": "With the core hole, the far atoms feel about half of the usual charge or less, by a rough test of ours. So unless a filled defect level is only polarised, the valence band may have given the defect much of an electron, leaving a hole spread over the cell, whose energy this cell can't give."}, "agreement_between_methods": "The two methods agree on the sign. They span 0.16 eV, or 16% of their mean size.", "parts_in_r²SCAN_eV": {"initial_state": 0.99, "screening": -0.08}, "alignment_and_images_included_in_r²SCAN_eV": -0.44, "reference_sites_in_r²SCAN": [{"is_this_atom's": true, "share": 0.5, "neighbours": "4 C at 1.88 to 1.89 Å", "Bader_charge_e": 2.74, "shift_from_the_mean_eV": -0.02}, {"share": 0.5, "neighbours": "4 C at 1.89 to 1.90 Å", "Bader_charge_e": 2.73, "shift_from_the_mean_eV": 0.02}]}, {"line": "C 1s", "atom": "C5", "which": "the C whose bonds the defect changes most, or one of several such, which is on or near a site of its own, 2.0 Å from the nearest part of the defect", "neighbours_in_r²SCAN": "3 Si at 1.77 to 1.79 Å", "Bader_charge_in_r²SCAN_e": -2.64, "against": "the line of C on the same kind of site in the perfect crystal", "shift_eV": {"r²SCAN": -2.35, "HSE06": -2.4, "PBEsol": -2.21}, "shift_from_the_mean_line_of_all_its_sites_eV": {"r²SCAN": -2.38, "HSE06": -2.43, "PBEsol": -2.24}, "agreement_between_methods": "The three methods agree on the sign. They span 0.19 eV, or 8% of their mean size.", "parts_in_r²SCAN_eV": {"initial_state": -2.2, "screening": -0.15}, "alignment_and_images_included_in_r²SCAN_eV": -0.44, "reference_sites_in_r²SCAN": [{"is_this_atom's": true, "share": 0.5, "neighbours": "4 Si at 1.88 to 1.90 Å", "Bader_charge_e": -2.73, "shift_from_the_mean_eV": -0.03}, {"share": 0.5, "neighbours": "4 Si at 1.89 Å", "Bader_charge_e": -2.73, "shift_from_the_mean_eV": 0.03}]}], "structure_in_r²SCAN": {"shape": "One F lies 0.30 Å from a 4-fold site of C, with 3 Si at 1.91 to 2.36 Å. A 4-fold site of Si is empty, 2.13 Å from the F. The empty site of Si is of kind 1 of 2, which has 4 C at 1.88 to 1.89 Å in the perfect crystal. The site of C that holds F is of kind 1 of 2, which has 4 Si at 1.88 to 1.90 Å in the perfect crystal.", "largest_force_eV_per_Å": 0.02, "triplet_above_the_closed_shell_at_this_structure_and_k_point_eV": 0.76, "nearest_and_most_shifted_atoms": {"columns": "atom, x, y and z (Å from the defect's middle), Bader charge (e), and initial-state shift (eV; C 1s, F 1s and Si 2p) from its own site in the perfect crystal, or for one of the defect's own atoms from its reference", "rows": ["F1 0.893 0.515 -0.261 -0.93 -0.12", "Si2 0.643 2.305 0.342 +2.77 +0.99", "Si3 2.321 -0.597 0.344 +2.77 +0.99", "C4 -0.877 -0.507 2.299 -2.62 -1.99", "C5 -2.561 0.451 -0.434 -2.64 -2.20", "C6 -0.889 -2.448 -0.433 -2.64 -2.18", "Si7 0.618 0.357 -2.600 +2.64 +0.77", "C8 2.183 3.029 -0.359 -2.73 +0.17", "C9 3.717 0.375 -0.358 -2.73 +0.17", "C10 0.650 2.144 2.159 -2.74 -0.02", "C11 2.182 -0.509 2.161 -2.74 -0.01", "Si12 -2.449 2.079 0.250 +2.75 -0.88", "Si13 -3.918 -0.496 0.237 +2.75 -0.99", "Si14 -2.385 -1.376 2.749 +2.74 -0.91", "Si15 -2.389 -3.148 0.238 +2.75 -0.99", "Si16 0.578 -3.162 0.252 +2.75 -0.88", "Si17 -2.458 0.388 -2.200 +2.74 -0.91"]}, "references": {"F_C(+1)": "One F lies 0.86 Å from a 4-fold site of C, with 2 Si at 1.79 to 1.80 Å. The site of C that holds F is of kind 2 of 2, which has 4 Si at 1.89 Å in the perfect crystal."}, "primitive_cell_Å": ["3.0779 0.0000 0.0000", "-1.5390 2.6655 0.0000", "0.0000 0.0000 10.0772"], "supercell_matrix": [[0, 4, 0], [2, -1, -1], [-5, -2, 0]], "nearest_image_Å": 12.3}, "run_times": ["r²SCAN relaxation in VASP, with core levels and a triplet's single point, 2 runs (159 to 160 atoms): 523 to 634 s each on 16 vCPUs (AMD EPYC).", "r²SCAN relaxation of the perfect cell in VASP, with core levels and Bader charges (160 atoms): 369 s on 16 vCPUs (AMD EPYC).", "r²SCAN single point in VASP, and its Bader charges in critic2, 3 runs (159 to 160 atoms): 129 to 228 s each on 16 vCPUs (AMD EPYC).", "r²SCAN single points without a core hole and with each, in VASP, from a semilocal warm-up, 4 runs (159 to 160 atoms): 379 to 752 s each on 16 vCPUs (AMD EPYC).", "HSE06 single point without a core hole, in VASP, from a semilocal warm-up, 3 runs (159 to 160 atoms): 336 to 779 s each on 16 vCPUs (AMD EPYC, Intel Xeon).", "HSE06 single point with a core hole, in VASP, from a semilocal warm-up, 8 runs (159 to 160 atoms): 397 to 841 s each on 16 vCPUs (AMD EPYC).", "PBEsol single points without a core hole and with each, in VASP, from a semilocal warm-up, 4 runs (159 to 160 atoms): 191 to 249 s each on 16 vCPUs (AMD EPYC).", "PBEsol single point without a core hole, in VASP, from a semilocal warm-up (160 atoms): 72 s on 16 vCPUs (AMD EPYC)."]}